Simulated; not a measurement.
{"formula": "K2Ga3", "space_group": "I4/mmm", "property": "electric field gradients and quadrupole couplings", "method": {"name": "r²SCAN", "program": "dft", "known_error": "In our tests on 74 crystals, 83 quadrupole couplings of various elements lay typically 10% from the measured ones, and within 25% four times in five, though small ones can be far off."}, "notes": ["The gradients are for atoms at rest. Vzz is the tensor's principal value of largest size. A coupling is the size of eQVzz/h, for the isotope's tabulated quadrupole moment Q (Stone, IAEA, INDC(NDS)-0833, 2021). A site's number counts its element's sites in the structure's order."], "values": {"sites": {"K1": {"Vzz_1e21_V_per_m2": 0.115, "asymmetry": 0.0, "isotope": "39K", "quadrupole_coupling_size_MHz": 0.167, "highest_NQR_line_MHz": 0.084}, "K2": {"Vzz_1e21_V_per_m2": 0.88, "asymmetry": 0.0, "isotope": "39K", "quadrupole_coupling_size_MHz": 1.28, "highest_NQR_line_MHz": 0.64}, "Ga1": {"Vzz_1e21_V_per_m2": -7.94, "asymmetry": 0.0, "Vzz_axis": "along c", "isotope": "69Ga", "quadrupole_coupling_size_MHz": 32.8, "highest_NQR_line_MHz": 16.4}, "Ga2": {"Vzz_1e21_V_per_m2": -3.24, "asymmetry": 0.36, "Vzz_axis": "at right angles to c (towards a neighbouring Ga)", "isotope": "69Ga", "quadrupole_coupling_size_MHz": 13.4, "highest_NQR_line_MHz": 6.85}}}, "structure": {"cell": {"a": 6.1, "c": 14.677}, "sites": [["K", "4d", 0, 0.5, 0.25], ["K", "4e", 0, 0, 0.3907], ["Ga", "4e", 0, 0, 0.1387], ["Ga", "8i", 0.2943, 0, 0]], "relaxed_in": "r²SCAN", "starting_structure": "a calculated one from the Materials Project"}, "ground_state": {"method": "r²SCAN", "program": "dft", "energy_above_hull_meV_per_atom": 0, "magnetic_order": "none"}, "notes_on_the_results": {"notes": ["By Löwdin's projections, Ga1's p orbital along the axis of Vzz holds 0.99 electrons, and the two across it 0.69 each on average; Ga2's p orbital along the axis of Vzz holds 0.79 electrons, and the two across it 0.77 each on average. These counts move charge from anions to cations, so they compare only between sites with like neighbours, and to about 0.03 electron. In our tests such counts followed large changes of a gradient, but not always those of about 10%.", "The remaining notes are on the crystal's structure and ground state.", "At its size, the gap in r²SCAN is typically 20 to 40% too narrow, by our tests, and can be under half the real one."]}, "run_times": {"this_property": ["r²SCAN single point with electric field gradients (10 atoms, 147 k-points): 14 s on 4 vCPUs (AMD EPYC).", "r²SCAN single point (10 atoms, 147 k-points): 12 s on 4 vCPUs (AMD EPYC).", "Together these used 1.7 vCPU-minutes."]}}